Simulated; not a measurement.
{"formula": "Na2LiAs", "space_group": "P6_3/mmc", "property": "spin–orbit splittings at the band edges", "method": {"name": "r²SCAN with spin–orbit coupling", "program": "dft", "known_error": "In our tests on 11 semiconductors with no atom heavier than tellurium, r²SCAN's split-off energies were typically 5% under the measured ones (in Carrier and Wei, arXiv:cond-mat/0403409), while its gaps are usually too narrow, and its spin splittings have had only one test against measurement (Sakano et al., arXiv:1205.3005)."}, "notes": ["The bands, and so the gap, were made self-consistent with spin–orbit coupling, with no atom moved.", "The crystal has an inversion, which with time reversal keeps every level twofold, so no band's spins are split."], "values": {"r²SCAN_gap_without_the_coupling_eV": 1.04, "r²SCAN_gap_with_the_coupling_eV": 0.97, "valence_top_at": "Γ", "conduction_bottom_at": "Γ", "valence_spin_splitting_meV": 0, "valence_spin_splitting_coefficient_α_eV_Å": 0, "conduction_spin_splitting_meV": 0, "conduction_spin_splitting_coefficient_α_eV_Å": 0}, "structure": {"cell": {"a": 4.668, "c": 9.108}, "sites": [["Na", "4f", "1/3", "2/3", 0.5859], ["Li", "2b", 0, 0, 0.25], ["As", "2c", "1/3", "2/3", 0.25]], "relaxed_in": "r²SCAN", "starting_structure": "a calculated one, made by putting other elements into a structure from the Materials Project or the Crystallography Open Database and relaxing it with the learned potential PET-OMat"}, "ground_state": {"method": "r²SCAN", "program": "dft", "energy_above_hull_meV_per_atom": 0, "magnetic_order": "none"}, "notes_on_the_results": {"notes": ["Without the coupling, neither edge is a threefold level that lies clear of the other bands, so no split-off energy is given.", "The remaining notes are on the crystal's structure and ground state.", "At its size, the gap in r²SCAN is typically 20 to 40% too narrow, by our tests, and can be under half the real one."]}, "run_times": {"this_property": ["r²SCAN+SOC single point with band energies (8 atoms, 75 k-points, with a search for the band edges over many further k-points): 6 s on 16 vCPUs (AMD EPYC)."]}}